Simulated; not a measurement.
{"formula": "Y6MoO12", "space_group": "R-3", "property": "barrier to an ion's migration", "of": {"ion": "O", "charge": -2, "mechanism": "vacancy", "path": "the easiest"}, "method": {"name": "HSE06 in a supercell, on paths from nudged elastic bands in the learned potential PET-MAD", "program": "The DFT code, with UPET 0.3.1 and ASE 3.30 for the paths", "known_error": "In our tests on 21 barriers of charged defects in insulators, nearly all of them vacancies, HSE06 missed the measured one by 0.16 eV on average and was too low in 17, where r²SCAN missed by 0.13 eV."}, "notes": ["The barrier is the least energy, above the lowest form of one isolated vacancy, at which the hops that were found join into an endless path. The energy to make the vacancy, its binding to other defects, and zero-point motion are left out.", "The supercell has 57 atoms and repeats every 9.3 Å, with the crystal's lattice held. The vacancy is made by removing O²⁻, against a uniform background charge, so no polaron goes with it. The lattice is r²SCAN's, and HSE06's own could give another barrier. The potential has no notion of charge, so its own energies may be those of another charge.", "The potential's own values come from structures that the learned potential PET-MAD relaxed and DFT didn't. The potential was trained on r²SCAN, and has no notion of charge.", "HSE06 samples the supercell's whole zone with one special k-point.", "An element's sites are numbered in the order in which the structure lists them.", "Fixed settings of the search for hops, unless a run says otherwise: BFGS relaxes the defect's forms to 0.015 eV/Å or for 150 steps, whichever comes first. A band starts with 5 to 9 images between its ends, and has springs of 1 eV/Å² and the improved tangent. FIRE moves it to 0.3 eV/Å or for 25 steps, and then, with its top image climbing and looser limits for the others, to 0.04 eV/Å or for 80 steps. A band that passes a resting place is split there. A top image that hasn't settled is then moved on its own, by BFGS. A hop is given up if its ends relax to other places, if over 0.12 eV/Å is left on its top image, or if an atom jumps over 2.2 Å between images. In a larger cell BFGS relaxes each form and saddle to 0.01 eV/Å or for 110 steps, with a saddle kept from moving along its band. Any band still running 120 minutes into the search is stopped, and so is any relaxation at 180 minutes.", "Fixed settings of DFT's correction of a hop: it takes up to 10 quasi-Newton steps, which start from the potential's force constants and move no atom over 0.2 Å. They end once the next is predicted to change the energy by under 0.02 eV, or 0.06 after the last that is allowed, and that change is added. A saddle whose first forces reach 0.15 eV/Å (rms) is also tested by a step off it, if any step is left. HSE06 takes its own such steps after the semilocal functional's, from that one's geometry and force constants wherever it has settled the cell.", "The remaining notes are on the crystal's structure and ground state.", "The gap in r²SCAN is typically 20 to 30% too narrow, by our tests."], "caution": "Some of these results are doubtful; see the notes after them.", "values": {"barrier_eV": 0.77, "hops_calculated_in_DFT": [{"between": "O2 and O2", "length_Å": 2.93, "saddle_above_the_lowest_form_eV": 0.77}, {"between": "O2 and O1", "length_Å": 3.22, "saddle_above_the_lowest_form_eV": 1.14}, {"between": "O1 and O1", "length_Å": 2.76, "saddle_above_the_lowest_form_eV": 1.36}], "energy_above_the_lowest_form_eV": {"O2": 0.0, "O1": 0.39}, "neighbours_of_the_moving_ion": {"at_the_limiting_saddle": "2 Y at 2.14 Å and 6 O at 2.86 to 3.16 Å", "nearest_other_atom_there": "Y at 2.89 Å", "nearest_Y_there_had_they_not_moved": "2.06 Å", "nearest_Y_when_it_is_on_its_lattice_site": "3 at 2.38 to 2.67 Å"}, "by_the_learned_potential_alone": {"barrier_without_size_correction_eV": 0.95, "energies_along_the_limiting_hop_without_size_correction_eV": [0.0, 0.27, 0.66, 0.95, 0.68, 0.29, 0.01], "limiting_hop_bows_by_Å": 0.2}}, "structure": {"cell": {"a": 9.75, "c": 9.326}, "sites": [["Y", "18f", 0.0424, 0.2551, 0.6439], ["Mo", "3a", 0, 0, 0], ["O", "18f", 0.032, 0.2235, 0.4003], ["O", "18f", 0.0382, 0.1828, 0.888]], "relaxed_in": "r²SCAN", "starting_structure": "a calculated one from the Materials Cloud three-dimensional crystals database, as copied in the data set Massive Atomic Diversity"}, "ground_state": {"method": "r²SCAN", "program": "dft", "energy_above_hull_meV_per_atom": 0, "magnetic_order": "none"}, "notes_on_the_results": {"notes": ["In the semilocal functional, the barrier in all three directions came out 0.07 eV below that of the easiest path, which can't be so. The two calculations differ in their size corrections or in the hops that they took to DFT, and both are that unsure. HSE06's barrier rests on the same search, and may be as unsure.", "As the potential relaxes it in this supercell, without DFT, the vacancy is lowest at O2. It is 0.09 eV higher at O1.", "The path also needs 1 other kind of hop, with a lower saddle, which this calculation left to the potential. The path that was followed crosses the crystal in the ab plane. With other hops, which only the potential followed here and puts no higher than the limiting one, a path crosses the crystal in all three directions.", "The barrier isn't corrected for the strain between the defect and its periodic copies, which is often worth 0.1 eV. The potential's correction, from a cell of 171 atoms (13.5 Å), wasn't applied, since the potential is too far from HSE06 here. By a sum over point charges, the charge's interaction with its copies makes the barrier too high by about 0.7 eV divided by the static permittivity, which wasn't calculated.", "For comparison, r²SCAN by the DFT code puts the limiting saddle 0.83 eV above the same form of the vacancy, in the same supercell, where HSE06 has 0.77.", "On the vacancy as r²SCAN had relaxed it, HSE06 found forces of 0.24 eV/Å (rms), and took 1 step, which moved atoms by up to 0.04 Å. On the saddle as r²SCAN had relaxed it, HSE06 found forces of 0.32 eV/Å (rms), and took 1 step, which moved atoms by up to 0.05 Å.", "HSE06's barrier was sought only for the easiest path. In the semilocal functional, the easiest path takes 0.83 eV, and joining hops into one network in all three directions takes 0.76 eV with a size correction, by a calculation that rests partly on structures which only the potential relaxed.", "In the supercell the potential has 0.95 eV for the saddle that limits its own easiest path, and on the same structures, with no atom moved, a second potential, PET-OMat, has 0.99 eV.", "The search follows a limited number of forms and hops, and can miss a lower path. Of 14 candidate hops, 8 were followed to a saddle."]}, "run_times": {"this_property": ["HSE06 single point, 14 runs: from 31 s (19 atoms, 3×3×3 k-mesh) to 75 s (56 atoms, 1 k-point, charged cell) on 16 vCPUs (AMD EPYC), summing to 15 min.", "r²SCAN single point, 20 runs: from 5 s (19 atoms, 3×3×3 k-mesh) to 31 s (56 atoms, 1 k-point, charged cell) on 4 vCPUs (AMD EPYC), summing to 7.5 min.", "The learned potential PET-MAD, relaxations and nudged elastic bands for a vacancy's hops (56 atoms, at least 8 paths, minima and saddles relaxed again with 170 atoms): 35 min on 16 vCPUs (AMD EPYC).", "The learned potential PET-MAD, finite-difference Hessian to precondition DFT's steps, 5 runs (56 atoms): 39 to 43 s each on 4 vCPUs, summing to 3.4 min.", "Together these used 14 vCPU-hours."]}}